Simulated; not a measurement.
{"formula": "AgZn(SeO4)2", "space_group": "C2/m", "property": "band gap", "method": {"name": "HSE06, without phonons or spin–orbit coupling", "program": "dft", "known_error": "We have no test on such magnets, and in our tests on 44 magnetic insulators of 3d metals HSE06 missed the measured gap by 0.7 eV on average."}, "notes": ["Whether the gap is direct is judged in the zone of the magnetic cell, which is twice as large as the crystal's primitive cell and folds its bands.", "The remaining notes are on the crystal's structure and ground state.", "r²SCAN can choose the wrong magnetic order, or give one to a crystal that really has none."], "structure": {"cell": {"a": 8.257, "b": 5.569, "c": 6.933, "beta": 92.29}, "sites": [["Ag", "2a", 0, 0, 0], ["Zn", "2c", 0, 0, 0.5], ["Se", "4i", 0.3505, 0, 0.2685], ["O", "4i", 0.2379, 0, 0.4558], ["O", "4i", 0.2524, 0, 0.0556], ["O", "8j", 0.0315, 0.2582, 0.7251]], "relaxed_in": "r²SCAN", "starting_structure": "a calculated one, made by putting other elements into a structure from the Materials Project or the Crystallography Open Database and relaxing it with the learned potential PET-OMat"}, "values": {"band_gap_eV": 1.82, "gap_type": "indirect", "least_direct_gap_eV": 1.96, "sizes_of_the_largest_moments_within_atomic_spheres_μB": {"Ag": 0.55, "O": 0.1}}, "ground_state": {"method": "r²SCAN", "program": "dft", "energy_above_hull_meV_per_atom": 17, "band_gap_eV": 0.48, "magnetic_order": "antiferromagnetic"}, "run_times": {"this_property": ["HSE06 single point with band energies (24 atoms, 30 k-points, bands at 8 k-points, spin-polarised): 98 s on 16 vCPUs (AMD EPYC)."]}}